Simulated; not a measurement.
{"formula": "LiMg(NH3)2(BH4)3", "space_group": "P6_3/m", "property": "surface energy and band edges", "of": {"face": "(1 0 -1 1)", "terminations": ["H (out of NH2), with H at 0.67 Å, Li at 0.85 Å, B at 1.14 Å, 4 H at 1.39 Å, NH (out of NH2) at 1.63 Å and 2 H at 1.88 Å beneath it as cut", "H (out of NH2), with H at 0.67 Å, B at 1.14 Å, 4 H at 1.39 Å, NH (out of NH2) at 1.63 Å and 2 H at 1.88 Å beneath it as cut"]}, "method": {"name": "r²SCAN on a slab", "program": "dft"}, "notes": ["The cut isn't flat, but goes round some atoms.", "The cut breaks 6.2 Li–H (1.98 Å) bonds per nm², for the two new faces together.", "The slab's two sides differ, so its energy and stress are their means, and any pair of numbers is in the order of the terminations.", "The slab is bare and stoichiometric. A learned potential (PET-OMat) chose its cut.", "The remaining notes are on the crystal's structure and ground state.", "The gap in r²SCAN is typically 20 to 30% too narrow, by our tests."], "caution": "Some of these results are doubtful; see the notes after them.", "structure": {"cell": {"a": 7.778, "c": 7.845}, "sites": [["Li", "2b", 0, 0, 0], ["Mg", "2c", "1/3", "2/3", 0.25], ["B", "6h", 0.0567, 0.3061, 0.25], ["N", "4f", "1/3", "2/3", 0.5205], ["H", "6h", 0.0313, 0.4496, 0.25], ["H", "6h", 0.1247, 0.7674, 0.25], ["H", "12i", 0.0221, 0.7881, 0.6216], ["H", "12i", 0.227, 0.6921, 0.5698]], "relaxed_in": "r²SCAN", "starting_structure": "a calculated one from the Open Quantum Materials Database", "slab": {"atoms": 150, "thickness_A": 15.3, "surface_cell": {"a": 7.78, "b": 11.05, "gamma": 69.4}}}, "values": {"mean_surface_energy_J_per_m2": null, "ionisation_energy_eV": null, "electron_affinity_eV": null}, "ground_state": {"method": "r²SCAN", "program": "dft", "energy_above_hull_meV_per_atom": 0, "magnetic_order": "none"}, "notes_on_the_results": {"notes": ["As cut, the slab has an electric field inside, from a polar cut or from charge that passes between its sides, and it wasn't relaxed. Another termination of this face needn't have one. Such a field tilts a slab's levels, and makes its energy depend on its thickness. So its figures are unreliable, and none is given as a value.", "The remaining notes are on the crystal's structure and ground state.", "The crystal's relaxation began in space group P6_3 with 50 atoms in the primitive cell, and ended within 0.03 Å of the higher symmetry of space group P6_3/m."], "on_the_method": {"known_error": "None applies, since it gives no value."}}, "run_times": {"this_property": ["The learned potential PET-OMat, first guess at the structure, which DFT may not use (50 atoms): 19 s on 4 vCPUs (AMD EPYC).", "The learned potential PET-OMat, screening and relaxations of candidate slabs, 7 runs: from 7 s (at most 128 atoms) to 19 min (at most 200 atoms, 5 faces) on 16 vCPUs (AMD EPYC), summing to 53 min.", "r²SCAN relaxation in a fixed cell, 4 runs (cell with vacuum): from 45 s (100 atoms, 9 k-points, 8 steps) to 3.4 min (300 atoms, 6 k-points, 10 steps) on 16 vCPUs (AMD EPYC), summing to 8.1 min.", "r²SCAN single point, 20 runs: from 9 s (50 atoms, 28 k-points) to 4.9 min (250 atoms, 25 k-points, cell with vacuum) on 16 vCPUs (AMD EPYC), summing to 21 min.", "r²SCAN single point, 4 runs (50 atoms): from 14 s (36 k-points) to 37 s (48 k-points) on 4 vCPUs (AMD EPYC), summing to 1.7 min.", "r²SCAN single point with band energies, 2 runs (cell with vacuum): 42 s (150 atoms, 9 k-points, bands at 16 k-points) and 3.4 min (300 atoms, 6 k-points, bands at 17 k-points) on 16 vCPUs (AMD EPYC).", "r²SCAN single point with band energies (50 atoms, 3×3×3 k-mesh, bands at 1 k-point): 11 s on 4 vCPUs (AMD EPYC).", "HSE06 single point, 2 runs: 21 s (50 atoms, 3×3×3 k-mesh) and 45 s (100 atoms, 4 k-points, cell with vacuum) on 16 vCPUs (AMD EPYC).", "Together these used 23 vCPU-hours.", "These runs were for 8 cuts of its faces together."]}}